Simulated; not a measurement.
{"formula": "PbZrO3", "space_group": "Pm-3m", "property": "barrier to an ion's migration", "of": {"ion": "Pb", "charge": 2, "mechanism": "vacancy", "path": "the easiest"}, "method": {"name": "a search for hops in the learned potential PET-MAD, which gave no path to be calculated in r²SCAN", "program": "UPET 0.3.1 and ASE 3.30", "known_error": "For doubly charged ions in crystals without moments we have compared only four barriers with measurements, which plain r²SCAN missed by 0.1 to 0.3 eV, three of them too low."}, "notes": ["Within one search, any second potential only recalculates the energies, with no atom moved, and its figures aren't given here.", "The values leave out spin–orbit coupling.", "The remaining notes are on the crystal's structure and ground state.", "The gap in r²SCAN is typically 20 to 30% too narrow, by our tests.", "With spin–orbit coupling a gap in r²SCAN is usually too narrow, so it needn't be nearer the real one than the gap without."], "caution": "The crystal's structure or ground state is in some doubt; see the notes after the results.", "values": {"barrier_eV": null}, "structure": {"cell": {"a": 4.16}, "sites": [["Pb", "1a", 0, 0, 0], ["Zr", "1b", 0.5, 0.5, 0.5], ["O", "3c", 0, 0.5, 0.5]], "relaxed_in": "r²SCAN", "starting_structure": "a calculated one from the Materials Project"}, "ground_state": {"method": "r²SCAN", "program": "dft", "energy_above_hull_meV_per_atom": 92, "magnetic_order": "none"}, "notes_on_the_results": {"notes": ["No barrier is given, since the perfect crystal is unstable in the learned potential PET-MAD: relaxed from small random shifts, its atoms end up to 0.4 Å from their sites, and its energy falls by 63 meV per atom, which is too far for the search to follow hops between those sites. That rests on structures that the potential relaxed and DFT didn't.", "The remaining notes are on the crystal's structure and ground state.", "Another structure of this formula, a measured one (COD 2003071) in space group Pbam, lies 58 meV per atom below the crystal."]}, "run_times": {"this_property": ["The learned potential PET-MAD, relaxations and nudged elastic bands for a vacancy's hops, unfinished (79 atoms): 51 s on 16 vCPUs (AMD EPYC)."]}}